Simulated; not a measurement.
{"formula": "La4MnSe7", "space_group": "Cm", "property": "relaxed structure and formation energy", "method": {"name": "r²SCAN+rVV10", "program": "dft"}, "notes": ["A learned potential took the relaxation's first steps, and DFT finished it. No distortion of lower symmetry was looked for, except any that an order of spins or orbitals brings, so the crystal may be unstable against one.", "The hull is built from a list of measured and predicted phases of these elements, in the same method. Most of those were relaxed by a learned potential and then loosely by DFT, which in a few left the potential's cell as it was.", "In our tests the cohesive energies of 22 transition metals missed by 0.4 eV per atom on average, and a compound carries its elements' errors in proportion.", "A label such as La1 counts that element's sites, in the structure's order.", "Our list of phases has no other structure of this formula, so none was compared.", "Its gap is called direct or indirect in the zone of the magnetic cell, which is twice as large as the crystal's primitive cell and folds its bands.", "Without a U, the gap in r²SCAN+rVV10 of a compound with moments on an open d shell can be several times too narrow.", "r²SCAN+rVV10 can choose the wrong magnetic order, or give one to a crystal that really has none."], "values": {"formation_energy_eV_per_atom": -2.05, "energy_above_hull_meV_per_atom": 69, "cohesive_energy_eV_per_atom": 5.32, "band_gap_eV": 1.09, "gap_is_direct": false, "least_direct_gap_eV": 1.22, "density_g_per_cm3": 5.76, "volume_Å3_per_atom": 27.94, "magnetic_order": "antiferromagnetic", "kind_of_order_is_decided_in_this_method": true, "net_moment_μB_per_formula_unit": 0.0, "dimensions_of_bonding": 3, "is_polar": true, "nearest_neighbours_Å": {"Mn–Se": 2.67, "La–Se": 2.92}, "neighbours": {"La1 and La2": "6 Se at 2.92 to 3.05 Å [LaSe₆ octahedron, angles 81 to 100°]", "La3": "8 Se at 2.95 to 3.60 Å", "La4": "8 Se (7 at 2.99 to 3.32 and 1 at 4.05 Å) [1 more Se at 4.72 Å]", "Mn": "6 Se at 2.67 to 2.82 Å [MnSe₆ octahedron, angles 84 to 97°]", "Se1": "1 Mn at 2.67 Å and 3 La (1 at 2.93 and 2 at 2.99 Å)", "Se2": "2 Mn at 2.82 Å and 3 La (1 at 2.95 and 2 at 3.13 Å)", "Se3 and Se5": "5 La at 2.98 to 3.32 Å", "Se4": "2 Mn at 2.79 Å and 4 La (2 at 2.94, 1 at 3.60 and 1 at 4.05 Å)", "Se6": "1 Mn at 2.71 Å and 4 La (2 at 3.05 and 2 at 3.16 Å)", "Se7": "4 La (1 at 2.92, 1 at 2.93 and 2 at 2.95 Å)"}, "shortest_distances_of_other_pairs_Å": {"La–Mn": 3.9}, "lowest_mixture_of_other_formulas": [{"formula": "La2Se3", "space_group": "Pnma", "share_of_atoms": 0.833, "formation_energy_eV_per_atom": -2.356, "structure_is_by_analogy": true}, {"formula": "MnSe", "space_group": "P6_3/mmc", "share_of_atoms": 0.167, "formation_energy_eV_per_atom": -0.93, "structure_is_from": "the Materials Project"}], "energy_above_that_mixture_meV_per_atom": 69}, "structure": {"cell": {"a": 13.618, "b": 4.175, "c": 12.253, "beta": 105.72}, "sites": [["La", "2a", 0, 0, 0], ["La", "2a", 0.1083, 0, 0.4507], ["La", "2a", 0.3104, 0, 0.2194], ["La", "2a", 0.6934, 0, 0.8046], ["Mn", "2a", 0.8775, 0, 0.5823], ["Se", "2a", 0.0307, 0, 0.7725], ["Se", "2a", 0.2762, 0, 0.6614], ["Se", "2a", 0.3365, 0, 0.962], ["Se", "2a", 0.4762, 0, 0.5039], ["Se", "2a", 0.6614, 0, 0.0636], ["Se", "2a", 0.7394, 0, 0.3757], ["Se", "2a", 0.9646, 0, 0.2251]], "relaxed_in": "r²SCAN+rVV10", "before_relaxation": {"source": "a guess, made by putting other elements into another crystal's structure, and relaxing or resizing it with learned potentials", "space_group": "Cm", "cell": {"a": 13.634, "b": 4.191, "c": 12.449, "beta": 105.44}, "sites": [["La", "2a", 0, 0, 0], ["La", "2a", 0.1179, 0, 0.4458], ["La", "2a", 0.3095, 0, 0.2103], ["La", "2a", 0.693, 0, 0.7949], ["Mn", "2a", 0.8894, 0, 0.5844], ["Se", "2a", 0.034, 0, 0.7775], ["Se", "2a", 0.2796, 0, 0.6561], ["Se", "2a", 0.3371, 0, 0.957], ["Se", "2a", 0.4989, 0, 0.5205], ["Se", "2a", 0.6615, 0, 0.0617], ["Se", "2a", 0.7522, 0, 0.3758], ["Se", "2a", 0.9665, 0, 0.2247]]}}, "notes_on_the_results": {"notes": ["Through its 6 to 8 Se, each La shares faces with 0 to 2 La, edges with 7 to 8 La and 0 to 3 Mn, and corners with 3 to 5 La and 0 to 2 Mn. Through its 6 Se, Mn shares edges with 8 La and 2 Mn, and corners with 5 La.", "The formation energy is relative to double hcp La, antiferromagnetic δ-Mn (lower in r²SCAN+rVV10 than its usual form) and trigonal Se."], "on_the_method": {"known_error": "On compounds with a large volume per atom in our tests, it missed measured formation enthalpies by 0.06 eV per atom and volumes by 1.7% on average. Its competing phases and elements may have used any of our builds. Put on one zero, their energies agreed within 0.13 meV per atom in nine of ten, but about one magnetic run in fifty ended in another state."}}, "run_times": {"relaxation_and_ground_state": ["The learned potential PET-OMat, first guess at the structure, which DFT may not use (12 atoms): 9 s on 4 vCPUs (AMD EPYC).", "r²SCAN+rVV10 single point (12 atoms, 36 k-points, spin-polarised): 32 s on 4 vCPUs (AMD EPYC).", "r²SCAN+rVV10 single point, 13 runs (spin-polarised): from 12 s (12 atoms, 80 k-points, light settings) to 45 s (24 atoms, 72 k-points) on 16 vCPUs (AMD EPYC), summing to 4.6 min.", "r²SCAN+rVV10 relaxation (12 atoms, 80 k-points, spin-polarised, 8 steps): 46 s on 16 vCPUs (AMD EPYC).", "r²SCAN+rVV10 single point with band energies, 2 runs (24 atoms, 72 k-points, spin-polarised): 83 s (bands at 38 k-points) and 2.7 min (bands at 94 k-points) on 16 vCPUs (AMD EPYC).", "Together these used 2.6 vCPU-hours."]}}